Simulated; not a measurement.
{"formula": "MnRuIrSi", "space_group": "F-43m", "property": "relaxed structure and formation energy", "method": {"name": "r²SCAN", "program": "our DFT code", "known_error": "On magnetic metals in our tests, it missed measured formation enthalpies by 0.08 eV per atom and volumes by 2% on average. Its competing phases and elements may have used any of our builds. Put on one zero, their energies agreed within 0.13 meV per atom in nine of ten, but about one magnetic run in fifty ended in another state."}, "notes": ["A learned potential took the relaxation's first steps, and DFT finished it. No distortion of lower symmetry was looked for, except any that an order of spins or orbitals brings, so the crystal may be unstable against one.", "The values with spin–orbit coupling rest on a further run, with no atom moved and the spins started along c. All the others leave it out. In our tests on six compounds, our DFT code and VASP differed by 0.01 eV per atom on average in the coupling's effect on the formation energy.", "The hull is built from a list of measured and predicted phases of these elements, in the same method. Most of those were relaxed by a learned potential and then loosely by DFT, which in a few left the potential's cell as it was.", "In our tests the cohesive energies of 22 transition metals missed by 0.4 eV per atom on average, and a compound carries its elements' errors in proportion.", "The states at the Fermi level are averaged over about 0.1 eV.", "Our list of phases has no other structure of this formula, so none was compared.", "r²SCAN can give a metal moments that are too large, or that the real one lacks, and can choose the wrong order."], "caution": "Some of these results are doubtful; see the notes after them.", "values": {"formation_energy_eV_per_atom": -0.585, "energy_above_hull_meV_per_atom": 10, "cohesive_energy_eV_per_atom": 5.91, "band_gap_eV": 0.0, "states_at_fermi_level_per_eV_per_atom": 0.36, "unenhanced_sommerfeld_coefficient_mJ_per_K2_per_mol_of_atoms": 0.85, "density_g_per_cm3": 11.97, "volume_Å3_per_atom": 13.05, "magnetic_order": "antiferromagnetic", "kind_of_order_is_decided_in_this_method": true, "net_moment_μB_per_formula_unit": 0.0, "formation_energy_with_spin_orbit_eV_per_atom": -0.574, "band_gap_with_spin_orbit_eV": 0.0, "states_at_fermi_level_with_spin_orbit_per_eV_per_atom": 0.37, "dimensions_of_bonding": 3, "is_polar": false, "nearest_neighbours_Å": {"Mn–Ir": 2.57, "Mn–Ru": 2.57, "Ru–Si": 2.57}, "neighbours": {"Mn": "4 Ru at 2.57 Å, 4 Ir at 2.57 Å and 6 Si at 2.97 Å", "Ru": "4 Mn at 2.57 Å, 4 Si at 2.57 Å and 6 Ir at 2.97 Å", "Ir": "4 Mn at 2.57 Å, 4 Si at 2.57 Å and 6 Ru at 2.97 Å", "Si": "4 Ru at 2.57 Å, 4 Ir at 2.57 Å and 6 Mn at 2.97 Å"}, "lowest_mixture_of_other_formulas": [{"formula": "Ru2MnSi", "space_group": "Fm-3m", "share_of_atoms": 0.5, "formation_energy_eV_per_atom": -0.57, "structure_is_from": "the Materials Project"}, {"formula": "Ir3Si2", "space_group": "P-3m1", "share_of_atoms": 0.208, "formation_energy_eV_per_atom": -0.68, "structure_is_by_analogy": true}, {"formula": "MnIr", "space_group": "P4/mmm", "share_of_atoms": 0.167, "formation_energy_eV_per_atom": -0.471, "structure_is_by_analogy": true}, {"formula": "MnIrSi", "space_group": "Pnma", "share_of_atoms": 0.125, "formation_energy_eV_per_atom": -0.715, "structure_is_from": "the Materials Project"}], "energy_above_that_mixture_meV_per_atom": 10}, "structure": {"cell": {"a": 5.933}, "sites": [["Mn", "4a", 0, 0, 0], ["Ru", "4c", 0.25, 0.25, 0.25], ["Ir", "4d", 0.75, 0.75, 0.75], ["Si", "4b", 0.5, 0.5, 0.5]], "relaxed_in": "r²SCAN", "before_relaxation": {"source": "a calculated one from the Alexandria database", "space_group": "F-43m", "cell": {"a": 5.969}, "sites": [["Mn", "4a", 0, 0, 0], ["Ru", "4c", 0.25, 0.25, 0.25], ["Ir", "4d", 0.75, 0.75, 0.75], ["Si", "4b", 0.5, 0.5, 0.5]]}}, "notes_on_the_results": {"notes": ["The formation energy is relative to antiferromagnetic δ-Mn (lower in r²SCAN than its usual form), hcp Ru, fcc Ir and diamond Si.", "In its magnetic order, a distortion strains the crystal by up to 0.2% and shifts atoms by up to 0.03 Å, which is averaged out in the structure that is given."]}, "run_times": {"relaxation_and_ground_state": ["The learned potential PET-OMat, first guess at the structure, which DFT may not use (4 atoms): 8 s on 4 vCPUs (AMD EPYC).", "Our DFT code, r²SCAN single point, 4 runs (spin-polarised): from 7 s (4 atoms, 6×6×6 k-mesh) to 18 s (8 atoms, 512 k-points, light settings) on 4 vCPUs (AMD EPYC), summing to 47 s.", "Our DFT code, r²SCAN single point, 6 runs (spin-polarised): from 9 s (16 atoms, 256 k-points, light settings) to 38 s (16 atoms, 1,024 k-points) on 16 vCPUs (AMD EPYC), summing to 1.7 min.", "Our DFT code, r²SCAN relaxation (4 atoms, 9×9×9 k-mesh, spin-polarised, 4 steps): 10 s on 4 vCPUs (AMD EPYC).", "Our DFT code, r²SCAN relaxation, 3 runs (spin-polarised): from 7 s (8 atoms, 392 k-points, 5 steps) to 17 s (16 atoms, 196 k-points, 5 steps) on 16 vCPUs (AMD EPYC), summing to 35 s.", "Our DFT code, r²SCAN single point with band energies (16 atoms, 1,024 k-points, bands at 111 k-points, spin-polarised): 51 s on 16 vCPUs (AMD EPYC).", "Our DFT code, r²SCAN single point with density of states (16 atoms, 98 k-points, 784-point k-mesh for the density of states, spin-polarised): 21 s on 16 vCPUs (AMD EPYC).", "Our DFT code, r²SCAN+SOC single point with density of states (16 atoms, 98 k-points, 784-point k-mesh for the density of states): 1.9 min on 16 vCPUs (AMD EPYC).", "Together these used 91 vCPU-minutes."]}}